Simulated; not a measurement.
{"formula": "CaLa2NbO6", "space_group": "R-3", "property": "orbital make-up of the electronic states", "method": {"name": "r²SCAN, with Löwdin's projections of the states", "program": "our DFT code", "known_error": "In our tests on 61 crystals, our DFT code and VASP agreed within 0.05 eV on a centre and 1 point on a share nine times in ten, but another choice of orbitals often changes a share by 10 to 60% of itself, and typically moves a centre by 0.1 eV, or by 0.3 for an early metal's d and 0.7 for a metal's p."}, "notes": ["Our DFT code projects the states on free atoms' orbitals, made orthogonal by Löwdin's method, and our own script averages over energy, so counts and shares are approximate.", "A shell's centre is the mean energy of the middle 80% of its filled states, over all its element's atoms, and its marks are the means around their 10% and 90% points. Its count includes its share of the bonds, so a formally empty shell has one too.", "What a shell has below the lowest energy that is counted, as in the 2s bands of N, O and F, is left out, so its count can be short.", "Energies are from the valence-band top, and states are counted down to −12 eV. A shell may have gaps between its marks, so its centre is a mean and needn't be a level. Weight in a distant band can pull a mark far out, and the centre too.", "The shares of the highest filled and the lowest empty state are means over any states that are degenerate with them. Those within 0.3 eV can differ, since a flatter band nearby can outweigh that state.", "The rest of the states lies in shells that aren't named, such as most elements' outer s, or in no orbital, as between the atoms. Most metals' empty p shells aren't projected on, so their neighbours' counts and shares take in part of that weight.", "The empty d shell of Ca is projected on for the shares, and not for the counts.", "The d shells of Ca and La are wide enough to take in part of the neighbours' states, so their weight in the filled states can be too high.", "The f shell of La is empty in the free atom, so its count is mixed in from other states, and its weight in the filled states depends much on the projection.", "r²SCAN puts the empty f levels of La too low, so their share of the lowest empty states can be too high.", "The remaining notes are on the crystal's structure and ground state.", "r²SCAN can choose the wrong magnetic order, or give one to a crystal that really has none."], "caution": "The crystal's structure or ground state is in some doubt; see the notes after the results.", "structure": {"cell": {"a": 6, "c": 13.705}, "sites": [["Ca", "3a", 0, 0, 0], ["La", "6c", 0, 0, 0.2645], ["Nb", "3b", 0, 0, 0.5], ["O", "18f", 0.0294, 0.408, 0.2497]], "relaxed_in": "r²SCAN", "starting_structure": "a calculated one from the Alexandria database"}, "values": {"filled_shells": {"La 5d": {"electrons_per_atom": 1.2, "centre_eV": -5.61, "lower_mark_eV": -6.8, "upper_mark_eV": -3.8}, "La 4f": {"electrons_per_atom": 0.2, "centre_eV": -4.34, "lower_mark_eV": -6.2, "upper_mark_eV": -0.3}, "Nb 4d": {"electrons_per_atom": 2.7, "centre_eV": -5.51, "lower_mark_eV": -6.9, "upper_mark_eV": -0.2}, "O 2p": {"electrons_per_atom": 4.9, "centre_eV": -5.17, "lower_mark_eV": -6.7, "upper_mark_eV": -4.0}}, "shares_within_0.3_eV_of_the_valence_band_top_percent": {"Nb 4d": 56, "O 2p": 20, "La 5d": 9, "La 4f": 8, "Ca 3d": 2, "the rest": 4}, "shares_within_0.3_eV_of_the_conduction_band_bottom_percent": {"Nb 4d": 60, "O 2p": 14, "La 4f": 11, "La 5d": 10, "Ca 3d": 3, "the rest": 3}, "shares_of_the_highest_filled_state_percent": {"Nb 4d": 57, "O 2p": 21, "La 4f": 7, "La 5d": 3, "the rest": 12}, "shares_of_the_lowest_empty_state_percent": {"Nb 4d": 59, "O 2p": 11, "La 5d": 11, "Ca 3d": 8, "La 4f": 8, "the rest": 3}, "other_spins_edge_below_the_valence_band_top_eV": 3.57, "other_spins_edge_above_the_conduction_band_bottom_eV": 0.0, "top_and_bottom_have_opposite_spins": true}, "ground_state": {"method": "r²SCAN", "program": "our DFT code", "energy_above_hull_meV_per_atom": 74, "magnetic_order": "ferromagnetic", "kind_of_order_is_decided_in_this_method": false}, "notes_on_the_results": {"notes": ["The remaining notes are on the crystal's structure and ground state.", "The magnetic order is undecided, since the lowest states are too close to rank with confidence.", "The gap depends on the order: in r²SCAN and on the same k-points, another state, with opposed spins and no net moment, has a gap that is 0.14 eV wider.", "Without a U, the gap in r²SCAN of a compound with moments on an open d shell can be several times too narrow."]}, "run_times": {"this_property": ["Our DFT code, r²SCAN single point with density of states, 2 runs (10 atoms, 6×6×6 k-mesh, 12×12×12 k-mesh for the density of states, spin-polarised): 25 to 29 s each on 16 vCPUs (AMD EPYC).", "Of these, the runs added for the analysis of the shells (methods run: r²SCAN) used 7.7 vCPU-minutes.", "Of these, the runs added for the analysis of the band edges (methods run: r²SCAN) used 6.7 vCPU-minutes.", "A calculation may also rest on runs that weren't added for it."]}}